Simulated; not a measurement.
{"material": "perovskite SrHfO₃ with 1 Ga for Hf and 1 interstitial H in 8 formula units, in the lowest arrangement found, stress-free", "wanted": "its permittivity, soft modes and gap, as a capacitor's dielectric", "series": ["perovskite SrMO₃ with 1 Ga for M and 1 interstitial H in 8 formula units, in the lowest arrangement found, stress-free: M changes", "perovskite SrHfO₃ with 1 M for Hf and 1 interstitial H in 8 formula units, in the lowest arrangement found, stress-free: M changes", "perovskite SrHfO₃ with 1 Ga for Hf in 8 formula units, made neutral, in the lowest arrangement found, stress-free: what makes it neutral changes", "perovskite AHfO₃ with 1 Ga for Hf and 1 interstitial H in 8 formula units, in the lowest arrangement found, stress-free: A changes"], "method": "Plane-wave PAW DFT in VASP 6.6.1 (a patched build, r10 and r13), at 0 K and without spin, in a neutral periodic cell, Sr₈Hf₇GaHO₂₄. It has a cutoff of 600 eV, mostly the GW potentials, a correction for Pulay stress, and 8 k-points, moved a quarter of a step off Γ. The learned potential PET-MAD relaxed all 4 distinct arrangements of the added and missing atoms. It then searched for distortions from 37 shaken starts, and PBEsol relaxed its lowest 3 minima and went on from the lowest. Each functional relaxed the atoms and the lattice itself, and went on downhill wherever a vibration at Γ was unstable, alone or with a strain, whose stiffness was taken from the learned potential. So only distortions with this cell's period were tried. Force constants are by central differences: along all 120 directions in PBEsol, and along the soft and polar ones (24 in r²SCAN+rVV10 and 22 in the LDA) in the others, with PBEsol's between the rest. Optical permittivities and Born charges are by perturbation theory, which VASP doesn't have for meta-GGAs. So each permittivity that is labelled r²SCAN+rVV10 has that functional's structure and forces, but PBEsol's optical part and Born charges on that structure. For fields of 1 MV/cm, the atoms are relaxed at fixed strain under the field's forces on their zero-field Born charges, with the symmetry that the field leaves. Gaps are on a finer mesh through Γ. A hybrid's is for the r²SCAN+rVV10 structure, as PBEsol's gap there plus the hybrid's change from it on a coarse mesh. The dielectric-dependent hybrid is PBE0 with its share of exact exchange set to 1 over PBEsol's mean optical permittivity there. In r²SCAN+rVV10 the force on an atom of Ga has a numerical ripple as it crosses the real-space grid. That was measured by sliding the whole crystal rigidly, at one k-point, and taken off the force constants, though some of it remains in the structure and in the values in a field. ", "definitions": "Permittivities are relative and at fixed strain, for one domain with classical ions at 0 K, and have no part from moving walls, hopping defects or carriers. a, b and c are the conventional axes of the ideal perovskite structure, as this cell deforms them. Where it shears them, values along a, b and c are along the three perpendicular directions that lie nearest to them. A mean is a third of the trace. A numerical range is for every force constant being 0.1 eV/Å² stiffer or softer, and a permittivity is given as over a value where a direction that carries a dipole is too flat to resolve. The permittivity between two fields is the change in electric displacement over the change in field, each applied to the relaxed cell. An axis's soft mode is the lowest transverse vibration that gives at least a tenth of the ions' permittivity along it, or else the one that gives most. Where several give about a tenth, a slight change in the forces can change which that is. A negative frequency is an imaginary one. A polar distortion is one that allows a polarisation which the ions on their ideal sites wouldn't, and may be only a dopant's off-centring. Shifts are from the nearest ideal sites, less the anions' mean shift. Their polarisation has no part from the electrons, and includes that of the atoms that move around a dopant or vacancy, which isn't ferroelectricity. Space groups hold within 0.012 Å, and coordinations are Hoppe's effective ones. A cell's framework is the bonds of the cations on Hf's sites, up to 1.3 times each one's mean length. The cell counts as its phase while it keeps most of the ideal framework's bonds, gains few others, and keeps roughly its shape, so it may be tilted, distorted, or rebuilt around a dopant.", "known_errors": ["Against measurements, where the first method is judged by marks that were set beforehand. In these checks alone, a cell with any polar distortion counts as having a 1/ε of 0, since none of the measured crystals is ferroelectric.", "1/ε of zirconates, hafnates, scandates and like perovskites at room temperature, in r²SCAN+rVV10, PBEsol and the LDA: 22 values are off by a mean 10%, 13% and 11%, or with signs −2.5%, −8% and −2.3% (mark 20%). That passes.", "1/ε between undoped oxides or their axes, in r²SCAN+rVV10, PBEsol and the LDA: 20 changes are off by 23%, 24% and 26% of their mean size (mark 50%); the sign is right in 20, 20 and 20 of 20 (mark 80%). That passes. Scored again afterwards, with each polar cell's own permittivity: 20 changes are off by 24%, 26% and 26% of their mean size; the sign is right in 20, 19 and 20 of 20.", "1/ε with doping or alloying, in rutile, perovskites and MgO, where Al in rutile has only a sign, in r²SCAN+rVV10, PBEsol and the LDA: 7 changes are off by 132%, 122% and 136% of their mean size (mark 50%); the sign is right in 8, 5 and 7 of 10 (mark 80%). That misses. Scored again afterwards, with each polar cell's own permittivity: 7 changes are off by 62%, 72% and 63% of their mean size; the sign is right in 8, 6 and 7 of 10.", "The permittivity in a field has no check against measurements for such oxides.", "Undoped oxides' soft modes at room temperature, in r²SCAN+rVV10, PBEsol and the LDA: 11 values are off by a mean 17%, 27% and 15%, or with signs −14%, −27% and −9% (mark 15%). That misses.", "Undoped oxides' lattice constants at room temperature, in r²SCAN+rVV10, PBEsol and the LDA: 12 values are off by a mean 0.2%, 0.3% and 1.2%, or with signs −0.2%, −0.3% and −1.2% (mark 0.5%). That passes.", "Undoped oxides' optical permittivity, which for the first method is PBEsol's on its structure, in r²SCAN+rVV10, PBEsol and the LDA: 7 values are off by a mean 15%, 16% and 15%, or with signs 15%, 16% and 15% (mark 10%). That misses.", "Undoped oxides' gaps, mostly optical ones, in HSE06, the dielectric-dependent hybrid, r²SCAN+rVV10, PBEsol and the LDA: 18 values are off by a mean 8%, 6%, 29%, 42% and 40%, or with signs −2.6%, 3.0%, −29%, −42% and −40% (mark 10%); 11 changes are off by 38%, 20%, 38%, 48% and 43% of their mean size (mark 50%); the sign is right in 10, 11, 10, 9 and 10 of 11 (mark 80%). That passes.", "A ferroelectric cell's permittivity is that of one frozen domain. So a dopant or strain that makes it more polar can lower it here, and yet raise it at room temperature, by bringing the Curie point nearer. No such permittivity has a check against measurements.", "A finer k-mesh moved a soft mode's force constant by up to 0.1 eV/Å² in rutile, anatase and SrTiO₃, which is about 3% of a permittivity of 100, and 30% of one of 1,000. Equivalent axes can differ by as much. Four cases were repeated whole on finer meshes, which moved their gaps by under 1%.", "In the first 63 repeats in Quantum ESPRESSO, with other potentials, PBEsol's 1/ε differed by a median 3%. Soft crystals differed more: KTaO₃'s permittivity was about 330 here and 2,500 there, and BaO's 109 and 75.", "A doped cell is one arrangement, and not an average over them. So the arrangement, and the cell's shape, can decide the sign of a change, and of a trend with the share.", "The learned potential slightly favours polar forms. Of the first 135 cells that were searched again from another seed, two ended lower, by 1 and 4 meV per formula unit. "], "static_permittivity_along_a_b_c": {"r²SCAN+rVV10": [28.8, 25.9, 25.0], "PBEsol": [31.7, 27.8, 26.8], "LDA": [29.6, 26.0, 25.1]}, "mean_static_permittivity": {"r²SCAN+rVV10": 26.6, "PBEsol": 28.8, "LDA": 26.9}, "principal_static_permittivities": {"r²SCAN+rVV10": [23.1, 25.4, 31.3], "PBEsol": [24.9, 27.3, 34.2], "LDA": [23.6, 25.2, 31.9]}, "optical_permittivity_along_a_b_c": {"PBEsol on the r²SCAN+rVV10 structure": [4.35, 4.4, 4.4], "PBEsol": [4.35, 4.4, 4.41], "LDA": [4.37, 4.41, 4.43]}, "along a (the most polarisable axis in PBEsol)": {"static_permittivity's_numerical_range": {"r²SCAN+rVV10": [28.0, 29.7], "PBEsol": [30.7, 32.9], "LDA": [28.7, 30.7]}, "permittivity_between_fields_of_±1_MV_per_cm": {"r²SCAN+rVV10": 28.8, "PBEsol": 31.7, "LDA": 29.6}, "polarisation_gained_in_each_field_uC_per_cm2": {"r²SCAN+rVV10": [2.47, 2.46], "PBEsol": [2.73, 2.72], "LDA": [2.53, 2.53]}, "energy_stored_in_each_field_J_per_cm3": {"r²SCAN+rVV10": [1.23, 1.23], "PBEsol": [1.36, 1.36], "LDA": [1.26, 1.26]}}, "soft_mode_along_a_b_c_per_cm": {"r²SCAN+rVV10": [210, 204, 216], "PBEsol": [183, 196, 208], "LDA": [189, 224, 242]}, "its_share_of_the_ions'_permittivity": {"r²SCAN+rVV10": [0.15, 0.1, 0.1], "PBEsol": [0.13, 0.09, 0.1], "LDA": [0.1, 0.09, 0.11]}, "the_cell's_lowest_and_highest_optical_vibration_per_cm": {"PBEsol": [69, 2948]}, "gap_eV": {"r²SCAN+rVV10": 4.72, "PBEsol": 4.19, "LDA": 4.21, "HSE06": 5.82, "dielectric-dependent hybrid": 6.37}, "dielectric-dependent_hybrid's_share_of_exact_exchange": 0.228, "space_group": {"r²SCAN+rVV10": "P1, with a polar distortion", "PBEsol": "P1, with a polar distortion", "LDA": "P1, with a polar distortion"}, "a_b_c_A": {"r²SCAN+rVV10": [4.077, 4.062, 4.049], "PBEsol": [4.072, 4.059, 4.048], "LDA": [4.034, 4.023, 4.014]}, "angles_deg": {"r²SCAN+rVV10": [89.7, 90.4, 90.1], "PBEsol": [89.5, 90.5, 90.2], "LDA": [89.5, 90.5, 90.2]}, "volume_per_formula_unit_A3": {"r²SCAN+rVV10": 67.04, "PBEsol": 66.89, "LDA": 65.13}, "mean_polar_shift_of_Hf_along_a_b_c_A": {"r²SCAN+rVV10": [0.018, 0.002, 0.0], "PBEsol": [0.017, 0.003, 0.001], "LDA": [0.015, 0.003, 0.001]}, "polarisation_of_the_ions'_shifts_by_formal_charges_uC_per_cm2": {"r²SCAN+rVV10": 1.2, "PBEsol": 1.6, "LDA": 1.8}, "mean_angle_at_the_anions_that_join_octahedra_deg": {"r²SCAN+rVV10": 158.0, "PBEsol": 156.8, "LDA": 156.1}, "what_explains_them_in_r²SCAN+rVV10": {"by_element": {"Sr": {"mean_bond_A": 2.688, "shortest_bond_A": 2.482, "coordination": 8.4, "largest_shift_A": 0.26, "mean_PBEsol_born_charge_along_a_b_c_e": [2.5, 2.52, 2.53]}, "Hf": {"mean_bond_A": 2.074, "shortest_bond_A": 1.987, "coordination": 6.0, "largest_shift_A": 0.1, "mean_PBEsol_born_charge_along_a_b_c_e": [5.57, 5.65, 5.64]}, "Ga": {"mean_bond_A": 2.004, "shortest_bond_A": 1.902, "coordination": 5.6, "largest_shift_A": 0.18, "mean_PBEsol_born_charge_along_a_b_c_e": [3.45, 3.82, 3.72]}, "O": {"largest_shift_A": 0.45, "mean_PBEsol_born_charge_along_a_b_c_e": [-2.64, -2.66, -2.68]}, "H": {"mean_bond_A": 0.984, "shortest_bond_A": 0.984, "coordination": 1.0, "largest_shift_A": 0.51, "mean_PBEsol_born_charge_along_a_b_c_e": [0.81, 0.32, 0.88]}}, "framework's_bonds": {"ideal": 48, "lost": 0, "new": 0}, "valence_edge": {"over_the_mean_potential_at_the_oxygen_cores_eV": 121.76, "elements'_shares": {"O": 0.94}}, "conduction_edge": {"over_the_mean_potential_at_the_oxygen_cores_eV": 126.48, "elements'_shares": {"Hf": 0.84, "Sr": 0.1, "O": 0.07}}}, "changes": {"from": "perovskite SrHfO₃, stress-free", "1000 over the mean static permittivity": {"r²SCAN+rVV10": 1.2, "PBEsol": 1.4, "LDA": 1.2, "methods_agree_on_the_sign": "yes"}, "the permittivity between fields of ±1 MV/cm along the most polarisable axis": {"r²SCAN+rVV10": 0.7, "PBEsol": 0.3, "LDA": 0.4, "methods_agree_on_the_sign": "too close to tell"}, "the gap, in eV": {"r²SCAN+rVV10": -0.06, "PBEsol": 0.01, "LDA": 0.07, "HSE06": -0.04, "dielectric-dependent hybrid": -0.02, "methods_agree_on_the_sign": "no"}}, "r²SCAN+rVV10_structure": {"cell_A": [[8.153, -0.009, -0.026], [-0.009, 8.123, 0.022], [-0.026, 0.022, 8.098]], "fractional_positions": {"Sr": "0.0067 0.0177 0.0063; 0.0110 0.0109 0.5184; 0.0047 0.5072 0.0128; 0.0069 0.5175 0.5110; 0.4953 0.9887 0.9857; 0.5031 0.9805 0.4750; 0.4931 0.4875 0.9776; 0.4943 0.4909 0.4942", "Hf": "0.2534 0.2506 0.2535; 0.2510 0.7497 0.2477; 0.2505 0.7524 0.7500; 0.7502 0.2509 0.2510; 0.7632 0.2527 0.7468; 0.7526 0.7492 0.2464; 0.7512 0.7515 0.7490", "Ga": "0.2302 0.2551 0.7574", "O": "0.2186 0.2753 0.9984; 0.0017 0.2088 0.2781; 0.2902 0.0004 0.2251; 0.2973 0.2253 0.5107; 0.0027 0.2765 0.7092; 0.2187 0.0066 0.7771; 0.2934 0.7253 0.9996; 0.0020 0.7779 0.2016; 0.2131 0.5003 0.2777; 0.2130 0.7764 0.4985; 0.0005 0.7161 0.7810; 0.2770 0.4964 0.7279; 0.7778 0.2861 0.9974; 0.5011 0.2950 0.2228; 0.7123 0.0005 0.2129; 0.7095 0.2144 0.5008; 0.4963 0.2257 0.7755; 0.7818 0.0022 0.7863; 0.7098 0.7132 0.9978; 0.5018 0.7217 0.2924; 0.7922 0.5001 0.2843; 0.7906 0.7877 0.4981; 0.5007 0.7856 0.7157; 0.7188 0.5002 0.7117", "H": "0.4617 0.2192 0.6591"}}, "run_times": ["a search with the learned potential PET-MAD (41 atoms): 296 s on 16 vCPUs (AMD EPYC).", "PBEsol relaxation in VASP, 4 runs (41 atoms): 180 to 584 s each on 32 vCPUs (AMD EPYC, Intel Xeon).", "PBEsol forces on displaced atoms in VASP, 15 runs (41 atoms): 1,130 to 2,741 s each on 32 vCPUs (AMD EPYC, Intel Xeon).", "r²SCAN+rVV10 relaxation in VASP, 2 runs (41 atoms): 730 to 1,370 s each on 32 vCPUs (AMD EPYC, Intel Xeon).", "PBEsol permittivity and Born charges by perturbation theory in VASP, 2 runs (41 atoms): 1,623 to 1,636 s each on 32 vCPUs (Intel Xeon).", "r²SCAN+rVV10 forces on displaced atoms in VASP, 10 runs (41 atoms): 772 to 1,431 s each on 32 vCPUs (AMD EPYC, Intel Xeon).", "r²SCAN+rVV10 forces on a crystal that slides across the grid in VASP, 3 runs (41 atoms): 563 to 3,347 s each on 16 vCPUs (AMD EPYC, Intel Xeon).", "r²SCAN+rVV10 relaxation under constant forces in VASP, 2 runs (41 atoms): 1,333 to 1,432 s each on 32 vCPUs (AMD EPYC, Intel Xeon).", "r²SCAN+rVV10 levels on a fine mesh in VASP (41 atoms): 1,028 s on 32 vCPUs (AMD EPYC).", "PBEsol relaxation under constant forces in VASP, 2 runs (41 atoms): 331 to 664 s each on 32 vCPUs (AMD EPYC, Intel Xeon).", "PBEsol levels on a fine mesh in VASP, 2 runs (41 atoms): 618 to 1,181 s each on 32 vCPUs (AMD EPYC, Intel Xeon).", "LDA relaxation in VASP (41 atoms): 438 s on 32 vCPUs (AMD EPYC).", "LDA forces on displaced atoms in VASP, 4 runs (41 atoms): 612 to 1,768 s each on 32 vCPUs (AMD EPYC).", "LDA permittivity and Born charges by perturbation theory in VASP (41 atoms): 1,116 s on 32 vCPUs (AMD EPYC).", "LDA relaxation under constant forces in VASP, 2 runs (41 atoms): 420 to 498 s each on 32 vCPUs (AMD EPYC, Intel Xeon).", "LDA levels on a fine mesh in VASP (41 atoms): 674 s on 32 vCPUs (AMD EPYC).", "HSE06 single point in VASP (41 atoms): 1,097 s on 32 vCPUs (Intel Xeon).", "dielectric-dependent hybrid single point in VASP (41 atoms): 1,126 s on 32 vCPUs (Intel Xeon)."]}